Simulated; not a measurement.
{"formula": "TaRu3", "space_group": "P-6m2", "property": "core-level shift in X-ray photoemission", "of": {"line": "Ta 4f", "reference": "tantalum, in space group 229"}, "method": {"name": "r²SCAN without spin–orbit coupling, with a core electron lifted to the Fermi level on one atom in a supercell of 36 atoms, and the valence electrons relaxed (ΔSCF). Our own script subtracts the reference crystal's result", "program": "VASP 6.6.1", "known_error": "In our tests on 43 lines of metals it missed the measured shifts by 0.3 eV on average, and Pd's and Pt's in intermetallics were about 0.6 too high."}, "notes": ["A positive shift is a higher binding energy than the reference's. The initial-state part is from the level's depth in the ground state, and the screening part is positive where the hole is screened less well than in the reference. Satellites, vibrations and surfaces are left out.", "The level's depth is from the crystal's own cell, and the screening part from two runs of the supercell with the same settings, with the hole and without. There the hole's atom is a species of its own, and the others may have softer PAW files.", "The reference was calculated at its measured structure."], "caution": "The crystal's structure or ground state is in some doubt; see the notes after the results.", "values": {"binding_energy_from_the_fermi_level_eV": 21.91, "binding_energy_shift_eV": 0.31, "initial_state_part_eV": 0.26, "screening_part_eV": 0.05, "counted_from": "the Fermi level", "reference_counted_from": "the Fermi level"}, "structure": {"cell": {"a": 2.754, "c": 8.909}, "sites": [["Ta", "1a", 0, 0, 0], ["Ru", "1b", 0, 0, 0.5], ["Ru", "2h", "1/3", "2/3", 0.2661]], "relaxed_in": "r²SCAN", "starting_structure": "an ordered model of a disordered alloy, made by putting other elements into a structure from the Materials Project or the Crystallography Open Database and relaxing it with the learned potential PET-OMat"}, "ground_state": {"method": "r²SCAN", "program": "our DFT code", "energy_above_hull_meV_per_atom": 311, "magnetic_order": "none"}, "notes_on_the_results": {"notes": ["The remaining notes are on the crystal's structure and ground state.", "Another structure of this formula, one from the Materials Project in space group Pm-3m, lies 246 meV per atom below the crystal."]}, "run_times": {"this_property": ["VASP, r²SCAN ground state with its core levels, 2 runs: 19 s (1 atom, 23×23×23 k-mesh) and 70 s (4 atoms, 4,608 k-points) on 16 vCPUs (AMD EPYC).", "VASP, r²SCAN ΔSCF core-level binding energy from a ground state and a core-hole run, 2 runs (4×4×4 k-mesh): 5.0 min (27 atoms) and 13 min (36 atoms) on 16 vCPUs.", "Together these used 5.2 vCPU-hours.", "Its runs, timed or not, include those on its reference."]}}